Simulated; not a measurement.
{"case": "B in place of Si at the interface of C49-TiSi₂(131) on Si(111)", "method": "The results below are calculated by density functional theory, and not measured. Each follows the name of its functional. The learned potential PET-MAD relaxed 311 starting structures. From its lowest, undistorted sites and displacements of the best, r²SCAN in our DFT code (PAW, 500 eV, Gaussian smearing of 0.1 eV) relaxed 26 to 0.02 eV/Å on a shifted 3×2 k-mesh, and gave the listed sites' values on 6×4. The slab has a dipole correction. Its two ends are held, at the distance that PET-MAD's relaxation or else the clean cell gave, unless r²SCAN's stress across it was over 0.3 GPa and so reset that. HSE06, also in our DFT code, ran on the whole cell at r²SCAN's structures. Its value is its difference from r²SCAN on 4×3, added to r²SCAN's. Taking that on 3×2 instead moves the energies and shifts that are given by up to 0.02 eV. For 6 of HSE06's sites our DFT code warned that a state with a gap or unpaired electrons might lie lower, which wasn't pursued. Band edges are the bulk crystal's in the same functional, placed in the cell by the potential at its atoms. For the lower density, only each region's lowest site, and any undistorted rival of a distorted one, were relaxed again by r²SCAN in a wider cell, with spin where they had it and values on 3×3. The meshes leave a change of under about 0.03 eV between the densities unresolved. A site has spin only where a moment is given. Nothing has spin–orbit coupling.", "check_against_measurements": "This method failed its check against measurements: r²SCAN missed 14 segregation and partition energies at silicides and germanides by 0.46 eV (root mean square), against 0.28 eV for guessing zero, though nearly all of those rest on one study each and about half weren't at equilibrium. Its shifts at the lowest site missed 22 measured changes in the effective barrier, mostly at unknown densities of dopant, by 0.26 eV, against 0.29 eV for guessing no change, and had the right sign for only 11 of the 15 that were 0.1 eV or more. No measurement tested the segregation energy from the semiconductor's interior, which site is lowest, the barriers themselves, or any value in HSE06 or at the lower density.", "numerical_checks": "In 24 cases at contacts, r²SCAN single points in VASP came within 0.08 eV of our DFT code's for one segregation energy each and any shift, and a finer k-mesh moved those by up to 0.04 eV. A longer search found no lower site for that energy but for a form of Se in Si that only a dense sheet can take. A slab thinner by a fifth moved four dopants' energies at one contact by up to 0.07 eV from the semiconductor's interior and 0.13 eV from the metal's.", "limits": "This is one ordered interface at 0 K, with one dopant atom in each cell. It has no steps, dislocations, vacancies, clusters or second phases, which can dominate a real sample, and nothing tests whether so much of the dopant would dissolve.", "interface": "Calculated figures here are r²SCAN's, unless another method is named. C49-TiSi₂ (space group Cmcm, with a = 3.53, b = 13.52 and c = 3.57 Å before straining) is laid with its (131) face on Si(111), and its [1 −1 2] direction along the semiconductor's [1 0 −1]. The semiconductor has r²SCAN's own lattice, and the contact is strained to fit it, by −1.8% along that direction and +1.1% across it, with a shear strain of 1.5%. This orientation was picked because it fits a small cell, and needn't be the one in which a real film grows. The Si ends in a plane of 6 Si. The next plane has 8 Si and 4 Ti, and the one over it 8 Si and 4 Ti. The bonds from the semiconductor to the contact, up to 1.2 times the sum of the covalent radii, are 4 Si–Ti of 2.55 to 3.00 Å and 4 Si–Si of 2.40 to 2.53 Å. The slab has 29 Å of the semiconductor under 16 Å of the contact. The contact's far face is held on the strained crystal's sites, and is bare. Hydrogen closes every bond of the semiconductor's far face. The learned potential PET-MAD searched over where each crystal ends and how the two lie, with single atoms of Ti and Si added or removed, and r²SCAN relaxed 10 of its lowest structures. The lowest of those was taken. Short anneals with that potential then found no lower arrangement of the same atoms. The search may have missed a lower structure, and kept only abrupt ones, so any mixing or further reaction of the two crystals is left out. The structure wasn't compared with a measured one.", "definitions": "The segregation energy is that of the cell with B on the lowest site found at the interface, less that with it on the lowest found in one side's interior, both in place of Si. It is negative where the dopant prefers the interface, which reaches from about 4.7 Å under the boundary to 4.5 Å over it. The boundary is the height at which Si, below, meets C49-TiSi₂. The energies in sites count from that lowest site at the interface. Every cell is neutral and has one dopant, so in an interior too the dopants form a sheet. Its carriers can pass to the other side, 1 to 2 nm away, so that reference isn't a bulk crystal's at a set Fermi level. The shift is the doped cell's barrier for electrons less the clean cell's, from the electrostatic potential at the deep atoms of each side, so that it includes any band bending in the first 1 to 2 nm. The barrier for holes changes by as much the other way. A barrier lies between the Fermi level and a band edge of bulk Si, and is negative where the Fermi level is in that band. B was also tried in place of Ti or as an interstitial, with DFT only where the potential put that near the lowest. Sites that replace different atoms are compared at the chemical potentials that the crystals Si and TiSi₂ set.", "warnings": ["Some of these results are doubtful; see the notes after them."], "dopant_density_in_1e14_per_cm2": 1.3, "segregation_energy_eV": {"from the interior of Si": {"r2SCAN": -0.6, "HSE06": -0.74}, "from the interior of C49-TiSi₂": {"r2SCAN": -0.01, "HSE06": -0.02}}, "electron_barrier_shift_eV": {"r2SCAN": 0.03, "HSE06": 0.05}, "lowest_site_at_the_interface": {"relaxed_in": "r2SCAN", "place": "the second atomic layer of C49-TiSi₂", "sort": "in place of Si", "height_over_the_boundary_A": 3.8, "neighbours": "2 Si at 2.07 Å and 6 Ti at 2.40 to 2.64 Å", "replaces_atom": 135}, "partition_energy_eV": {"inside C49-TiSi₂ less inside Si": {"r2SCAN": -0.59, "HSE06": -0.73}}, "barriers_eV": {"r2SCAN": {"clean": {"for electrons": 0.68, "for holes": 0.1}, "doped": {"for electrons": 0.71, "for holes": 0.07}}, "HSE06": {"clean": {"for electrons": 0.89, "for holes": 0.26}, "doped": {"for electrons": 0.94, "for holes": 0.21}}}, "at_a_lower_density_in_r2SCAN": {"dopant_density_in_1e14_per_cm2": 0.65, "segregation_energy_eV": {"from the interior of Si": -0.51, "from the interior of C49-TiSi₂": -0.01}, "electron_barrier_shift_eV": 0.01, "neighbours_at_the_interface": "2 Si at 2.07 to 2.08 Å and 6 Ti at 2.41 to 2.65 Å"}, "over_all_sorts_of_site_in_r2SCAN": {"lowest_sort": {"at the interface": "as an interstitial", "inside Si": "in place of Si", "inside C49-TiSi₂": "in place of Si"}, "segregation_energy_eV": {"from the interior of Si": -0.84, "from the interior of C49-TiSi₂": -0.25}, "electron_barrier_shift_eV": 0.05}, "sites": [{"relaxed_in": "r2SCAN", "place": "the interior of Si", "sort": "in place of Si", "height_over_the_boundary_A": -13.8, "neighbours": "4 Si at 2.07 to 2.11 Å", "replaces_atom": 89, "counts_as_the_interface": false, "energy_eV": {"r2SCAN": 0.6, "HSE06": 0.74}, "raises_the_upper_ends_levels_against_the_lowers_by_eV": {"r2SCAN": -0.16}}, {"relaxed_in": "r2SCAN", "place": "the sixth atomic layer of Si", "sort": "in place of Si", "height_over_the_boundary_A": -8.3, "neighbours": "4 Si at 2.07 to 2.10 Å", "replaces_atom": 92, "counts_as_the_interface": false, "energy_eV": {"r2SCAN": 0.52}, "raises_the_upper_ends_levels_against_the_lowers_by_eV": {"r2SCAN": -0.11}}, {"relaxed_in": "r2SCAN", "place": "the third atomic layer of Si", "sort": "in place of Si", "height_over_the_boundary_A": -4.5, "neighbours": "4 Si at 2.03 to 2.09 Å", "replaces_atom": 120, "counts_as_the_interface": true, "energy_eV": {"r2SCAN": 0.37, "HSE06": 0.41}, "electron_barrier_shift_eV": {"r2SCAN": 0.1, "HSE06": 0.25}}, {"relaxed_in": "r2SCAN", "place": "the first atomic layer of Si", "sort": "in place of Si", "height_over_the_boundary_A": -1.2, "neighbours": "4 Si at 2.11 to 2.20 Å and 1 Ti at 2.93 Å", "replaces_atom": 110, "counts_as_the_interface": true, "energy_eV": {"r2SCAN": 0.46}, "electron_barrier_shift_eV": {"r2SCAN": 0.05}}, {"relaxed_in": "r2SCAN", "place": "the interface", "sort": "as an interstitial", "height_over_the_boundary_A": 0.3, "neighbours": "4 Si at 1.99 to 2.04 Å and 1 Ti at 2.86 Å", "counts_as_the_interface": true, "energy_eV": {"r2SCAN": -0.24, "HSE06": -0.23}, "electron_barrier_shift_eV": {"r2SCAN": 0.05, "HSE06": 0.09}}, {"relaxed_in": "r2SCAN", "place": "the second atomic layer of C49-TiSi₂", "sort": "in place of Si", "height_over_the_boundary_A": 3.1, "neighbours": "2 Si at 2.08 to 2.15 Å and 6 Ti at 2.39 to 2.64 Å", "replaces_atom": 154, "counts_as_the_interface": true, "energy_eV": {"r2SCAN": 0.12}, "electron_barrier_shift_eV": {"r2SCAN": 0.0}}, {"relaxed_in": "r2SCAN", "place": "the second atomic layer of C49-TiSi₂", "sort": "in place of Si", "height_over_the_boundary_A": 3.2, "neighbours": "2 Si at 2.09 to 2.12 Å and 6 Ti at 2.44 to 2.69 Å", "replaces_atom": 136, "counts_as_the_interface": true, "energy_eV": {"r2SCAN": 0.23}, "electron_barrier_shift_eV": {"r2SCAN": 0.01}}, {"relaxed_in": "r2SCAN", "place": "the second atomic layer of C49-TiSi₂", "sort": "in place of Si", "height_over_the_boundary_A": 3.8, "neighbours": "2 Si at 2.07 Å and 6 Ti at 2.40 to 2.64 Å", "replaces_atom": 135, "counts_as_the_interface": true, "energy_eV": {"r2SCAN": 0.0, "HSE06": 0.0}, "electron_barrier_shift_eV": {"r2SCAN": 0.03, "HSE06": 0.05}}, {"relaxed_in": "r2SCAN", "place": "the second atomic layer of C49-TiSi₂", "sort": "in place of Si", "height_over_the_boundary_A": 3.8, "neighbours": "2 Si at 2.06 to 2.09 Å and 6 Ti at 2.36 to 2.67 Å", "replaces_atom": 153, "moved_off_that_site_A": 0.4, "counts_as_the_interface": true, "energy_eV": {"r2SCAN": 0.11, "HSE06": 0.12}, "electron_barrier_shift_eV": {"r2SCAN": -0.01, "HSE06": -0.01}}, {"relaxed_in": "r2SCAN", "place": "the interior of C49-TiSi₂", "sort": "in place of Si", "height_over_the_boundary_A": 7.5, "neighbours": "2 Si at 2.07 Å and 6 Ti at 2.51 to 2.67 Å", "replaces_atom": 166, "counts_as_the_interface": false, "energy_eV": {"r2SCAN": 0.01, "HSE06": 0.02}}], "change_in_an_electrons_potential_energy": {"about": "In r²SCAN, with the dopant on that lowest site: the median over the other atoms in slices of 4 Å, against the deep atoms of Si.", "height_over_the_boundary_A": [-30, -26, -21, -17, -14, -10, -6, -2, 2, 7, 10, 13, 17], "eV": [0.0, 0.0, 0.0, 0.0, 0.0, 0.0, 0.0, 0.0, -0.02, -0.02, -0.03, -0.03, -0.03]}, "structures": {"about": "Cartesian positions in Å, both relaxed in r²SCAN. The doped one has the lowest site at the interface, and began from PET-MAD's relaxed structure. Atoms count from 1.", "cell": [[-7.6993, 0.0, 0.0], [1.9248, -10.0016, 0.0], [0.0, 0.0, 61.5552]], "boundary_z": 38.29, "held_atoms": [1, 2, 8, 9, 15, 16, 22, 23, 29, 30, 36, 37, 43, 44, 45, 46, 47, 48, 187, 188, 189, 190, 191, 192, 217, 218, 219, 220, 221, 222], "clean": ["Si -0.001 -6.665 7.995", "Si -5.775 -5.553 8.755", "Si -5.774 -5.554 11.109", "Si -3.849 -4.443 11.895", "Si -3.848 -4.443 14.252", "Si -1.923 -3.332 15.037", "Si -1.922 -3.332 17.394", "Si -1.926 -3.331 7.995", "Si -0.001 -2.219 8.755", "Si 0.000 -2.220 11.109", "Si -5.774 -1.109 11.895", "Si -5.773 -1.109 14.251", "Si -1.923 -10.000 15.037", "Si -1.922 -10.000 17.394", "Si -3.851 -6.665 7.995", "Si -1.926 -5.553 8.755", "Si -1.924 -5.554 11.109", "Si 0.000 -4.443 11.895", "Si 0.002 -4.443 14.251", "Si -5.773 -3.332 15.037", "Si -5.772 -3.332 17.393", "Si -5.775 -3.331 7.995", "Si -3.851 -2.219 8.755", "Si -3.849 -2.220 11.109", "Si -1.924 -1.109 11.896", "Si -1.923 -1.109 14.252", "Si 1.927 -10.000 15.038", "Si 1.928 -10.000 17.395", "Si 1.924 -9.998 7.995", "Si -3.851 -8.887 8.755", "Si -3.849 -8.888 11.109", "Si -1.924 -7.777 11.895", "Si -1.923 -7.777 14.251", "Si 0.002 -6.666 15.036", "Si 0.003 -6.666 17.393", "Si -1.926 -9.999 7.995", "Si -0.001 -8.887 8.755", "Si 0.000 -8.888 11.109", "Si -5.774 -7.777 11.895", "Si -5.773 -7.777 14.251", "Si -3.848 -6.666 15.037", "Si -3.846 -6.667 17.394", "H -0.001 -6.665 6.500", "H -1.926 -3.330 6.500", "H -3.851 -6.664 6.500", "H -5.775 -3.331 6.500", "H 1.924 -9.999 6.500", "H -1.926 -9.999 6.500", "Si 0.003 -2.222 18.180", "Si 0.004 -2.222 20.537", "Si -5.770 -1.111 21.324", "Si -5.769 -1.111 23.682", "Si -1.919 -10.001 24.466", "Si -1.918 -10.001 26.824", "Si 0.006 -8.893 27.618", "Si 0.006 -8.895 29.979", "Si -5.766 -7.783 30.764", "Si 0.003 -8.889 18.179", "Si 0.004 -8.889 20.536", "Si -5.770 -7.778 21.322", "Si -5.769 -7.778 23.679", "Si -3.845 -6.667 24.466", "Si -3.845 -6.666 26.824", "Si -1.918 -5.554 27.604", "Si -1.917 -5.554 29.959", "Si 0.003 -4.439 30.752", "Si -3.847 -2.221 18.179", "Si -3.846 -2.222 20.535", "Si -1.921 -1.110 21.320", "Si -1.921 -1.111 23.676", "Si 1.928 -10.001 24.462", "Si 0.002 0.000 26.818", "Si -3.848 -8.892 27.601", "Si -3.850 -8.894 29.955", "Si -1.931 -7.778 30.735", "Si -3.846 -8.889 18.181", "Si -3.845 -8.889 20.538", "Si -1.920 -7.778 21.325", "Si -1.919 -7.777 23.683", "Si 0.008 -6.668 24.471", "Si 0.010 -6.669 26.831", "Si -5.766 -5.555 27.622", "Si -5.763 -5.555 29.986", "Si -3.830 -4.438 30.761", "Si -5.772 -5.556 18.177", "Si -5.770 -5.556 20.534", "Si -3.846 -4.445 21.318", "Si -3.845 -4.446 23.674", "Si -1.920 -3.335 24.456", "Si -1.918 -3.336 26.809", "Si 0.006 -2.226 27.592", "Si 0.007 -2.228 29.944", "Si -5.767 -1.122 30.720", "Si -1.921 -5.556 18.179", "Si -1.920 -5.556 20.536", "Si 0.005 -4.446 21.322", "Si 0.007 -4.447 23.679", "Si -5.767 -3.336 24.465", "Si -5.764 -3.336 26.822", "Si -3.837 -2.224 27.603", "Si -3.831 -2.224 29.959", "Si -1.905 -1.123 30.758", "Si -5.770 -7.788 33.127", "Si -3.854 -6.652 33.906", "Si -3.903 -6.689 36.279", "Si -1.950 -5.575 37.093", "Si 0.007 -4.444 33.115", "Si -5.755 -3.335 33.877", "Si -5.786 -3.346 36.238", "Si -3.890 -2.171 37.053", "Si -1.944 -7.780 33.085", "Si -0.020 -6.675 33.853", "Si -0.060 -6.722 36.193", "Si -5.875 -5.585 37.029", "Si -3.820 -4.435 33.125", "Si -1.897 -3.330 33.957", "Si -1.914 -3.309 36.369", "Si 0.056 -2.227 37.164", "Si -5.761 -1.123 33.068", "Si -3.840 -0.012 33.831", "Si -1.936 -9.962 36.165", "Si 0.005 -8.922 37.032", "Si -1.889 -1.117 33.121", "Si -7.656 -0.017 33.910", "Si -5.737 -10.000 36.276", "Si -3.818 -8.893 37.139", "Ti -4.142 -3.458 39.735", "Ti -1.058 -4.261 39.444", "Si -1.122 -6.907 39.541", "Si -4.159 -0.917 39.177", "Si -7.187 -0.156 39.555", "Si -5.681 -7.701 39.475", "Ti -3.443 -0.877 41.830", "Ti -0.305 -1.618 41.628", "Si -0.267 -4.184 41.858", "Si -1.468 -8.237 41.564", "Si -4.550 -7.464 41.687", "Si -5.000 -4.961 41.648", "Ti -0.816 -8.171 44.042", "Ti -5.354 -8.921 43.821", "Si -7.282 -1.511 44.077", "Si -0.793 -5.581 43.731", "Si -3.837 -4.792 43.884", "Si -4.284 -2.286 43.886", "Ti -3.200 -8.528 39.697", "Ti -0.054 -9.269 39.560", "Si -1.963 -1.842 39.566", "Si -3.261 -5.883 39.238", "Si -6.224 -5.092 39.356", "Si -6.692 -2.617 39.425", "Ti -2.472 -5.838 41.818", "Ti 0.650 -6.588 41.524", "Si 0.732 -9.174 41.886", "Si -2.423 -3.238 41.534", "Si -5.503 -2.484 41.699", "Si -4.032 -9.973 41.696", "Ti -1.771 -3.172 44.031", "Ti -6.324 -3.931 43.807", "Si -6.328 -6.514 44.047", "Si -1.753 -0.569 43.748", "Si -2.860 -9.793 43.906", "Si -3.324 -7.278 43.886", "Ti -0.106 -5.492 46.222", "Ti -4.654 -6.237 45.981", "Si -4.651 -8.826 46.272", "Si -0.095 -2.902 45.944", "Si -3.111 -2.116 46.107", "Si -1.643 -9.608 46.103", "Ti -7.094 -2.808 48.412", "Ti -3.942 -3.558 48.177", "Si -3.953 -6.146 48.459", "Si -7.087 -0.218 48.140", "Si -0.476 -9.437 48.313", "Si -0.933 -6.926 48.299", "Ti -6.388 -0.124 50.606", "Ti -3.233 -0.875 50.372", "Si -3.256 -3.481 50.661", "Si -4.458 -7.541 50.327", "Si 0.238 -6.755 50.512", "Si -0.220 -4.249 50.505", "Ti -3.743 -7.435 52.744", "Ti -0.620 -8.188 52.558", "Si -2.566 -0.768 52.875", "Si -3.807 -4.862 52.582", "Si -6.751 -4.078 52.733", "Si -7.208 -1.564 52.727", "Ti -3.010 -4.772 55.021", "Ti 0.145 -5.531 54.774", "Si 0.137 -8.117 55.055", "Si -3.002 -2.185 54.740", "Si -6.012 -1.404 54.901", "Si -4.552 -8.899 54.894", "Ti -1.063 -0.485 46.234", "Ti -5.611 -1.239 45.992", "Si -5.621 -3.829 46.265", "Si 0.877 -7.897 45.940", "Si -2.152 -7.116 46.106", "Si -2.609 -4.609 46.092", "Ti -6.131 -7.806 48.413", "Ti -2.978 -8.558 48.180", "Si -4.915 -1.146 48.461", "Si -6.128 -5.220 48.137", "Si -1.442 -4.439 48.309", "Si -1.895 -1.930 48.301", "Ti -5.425 -5.124 50.606", "Ti -2.271 -5.876 50.370", "Si -2.294 -8.483 50.660", "Si -5.421 -2.540 50.328", "Si -0.726 -1.754 50.511", "Si 0.745 -9.249 50.508", "Ti -4.705 -2.434 52.746", "Ti -1.583 -3.188 52.560", "Si -1.603 -5.770 52.873", "Si -2.844 -9.862 52.582", "Si -5.788 -9.079 52.732", "Si -6.245 -6.565 52.726", "Ti -2.047 -9.773 55.021", "Ti -0.817 -0.530 54.774", "Si -0.825 -3.116 55.055", "Si -2.040 -7.186 54.740", "Si -5.050 -6.405 54.901", "Si -5.515 -3.898 54.894"], "doped": ["Si -0.001 -6.665 8.008", "Si -5.775 -5.553 8.767", "Si -5.770 -5.548 11.122", "Si -3.845 -4.437 11.909", "Si -3.840 -4.433 14.266", "Si -1.915 -3.321 15.052", "Si -1.910 -3.317 17.410", "Si -1.926 -3.331 8.008", "Si -0.001 -2.219 8.767", "Si 0.004 -2.214 11.122", "Si -5.770 -1.103 11.909", "Si -5.765 -1.099 14.266", "Si -1.915 -9.989 15.052", "Si -1.911 -9.985 17.409", "Si -3.851 -6.665 8.007", "Si -1.926 -5.553 8.767", "Si -1.920 -5.548 11.122", "Si 0.005 -4.437 11.909", "Si 0.009 -4.433 14.265", "Si -5.765 -3.321 15.052", "Si -5.760 -3.317 17.409", "Si -5.775 -3.331 8.008", "Si -3.851 -2.219 8.768", "Si -3.845 -2.214 11.123", "Si -1.920 -1.103 11.909", "Si -1.915 -1.099 14.266", "Si 1.935 -9.989 15.053", "Si 1.939 -9.985 17.411", "Si 1.924 -9.998 8.007", "Si -3.851 -8.887 8.767", "Si -3.845 -8.882 11.122", "Si -1.920 -7.771 11.908", "Si -1.916 -7.767 14.265", "Si 0.010 -6.655 15.051", "Si 0.014 -6.651 17.408", "Si -1.926 -9.999 8.008", "Si -0.001 -8.887 8.767", "Si 0.005 -8.882 11.122", "Si -5.770 -7.771 11.909", "Si -5.765 -7.767 14.266", "Si -3.840 -6.655 15.052", "Si -3.835 -6.652 17.409", "H -0.001 -6.665 6.513", "H -1.926 -3.330 6.513", "H -3.851 -6.664 6.512", "H -5.775 -3.331 6.513", "H 1.924 -9.999 6.512", "H -1.926 -9.999 6.513", "Si 0.015 -2.206 18.197", "Si 0.020 -2.202 20.555", "Si -5.754 -1.090 21.342", "Si -5.750 -1.086 23.701", "Si -1.899 -9.975 24.486", "Si -1.895 -9.971 26.845", "Si 0.030 -8.862 27.639", "Si 0.033 -8.859 30.002", "Si -5.740 -7.745 30.788", "Si 0.014 -8.873 18.196", "Si 0.019 -8.869 20.553", "Si -5.755 -7.758 21.339", "Si -5.750 -7.753 23.697", "Si -3.826 -6.641 24.484", "Si -3.822 -6.636 26.843", "Si -1.895 -5.524 27.622", "Si -1.890 -5.520 29.978", "Si 0.029 -4.405 30.774", "Si -3.835 -2.206 18.195", "Si -3.831 -2.202 20.553", "Si -1.906 -1.090 21.338", "Si -1.902 -1.085 23.695", "Si 1.947 -9.976 24.481", "Si 0.026 0.030 26.838", "Si -3.825 -8.860 27.623", "Si -3.824 -8.858 29.978", "Si -1.903 -7.741 30.758", "Si -3.834 -8.874 18.197", "Si -3.830 -8.869 20.555", "Si -1.905 -7.757 21.342", "Si -1.900 -7.753 23.701", "Si 0.027 -6.643 24.489", "Si 0.033 -6.639 26.849", "Si -5.743 -5.525 27.642", "Si -5.737 -5.519 30.007", "Si -3.803 -4.404 30.781", "Si -5.760 -5.540 18.194", "Si -5.755 -5.536 20.551", "Si -3.830 -4.425 21.336", "Si -3.826 -4.421 23.692", "Si -1.900 -3.310 24.475", "Si -1.895 -3.306 26.829", "Si 0.029 -2.196 27.612", "Si 0.035 -2.193 29.965", "Si -5.739 -1.086 30.741", "Si -1.910 -5.540 18.195", "Si -1.905 -5.536 20.553", "Si 0.021 -4.425 21.339", "Si 0.026 -4.422 23.697", "Si -5.747 -3.310 24.483", "Si -5.741 -3.307 26.841", "Si -3.814 -2.194 27.623", "Si -3.804 -2.189 29.979", "Si -1.877 -1.088 30.778", "Si -5.740 -7.745 33.154", "Si -3.821 -6.611 33.933", "Si -3.852 -6.645 36.309", "Si -1.904 -5.524 37.149", "Si 0.033 -4.403 33.137", "Si -5.726 -3.296 33.891", "Si -5.747 -3.303 36.249", "Si -3.850 -2.133 37.061", "Si -1.912 -7.739 33.109", "Si 0.010 -6.632 33.885", "Si -0.017 -6.673 36.230", "Si -5.825 -5.534 37.049", "Si -3.788 -4.396 33.145", "Si -1.870 -3.289 33.986", "Si -1.866 -3.267 36.398", "Si 0.104 -2.180 37.187", "Si -5.728 -1.082 33.088", "Si -3.806 0.030 33.852", "Si -1.888 -9.920 36.188", "Si 0.055 -8.877 37.057", "Si -1.858 -1.080 33.140", "Si -7.625 0.023 33.927", "Si -5.688 -9.958 36.290", "Si -3.775 -8.855 37.156", "Ti -4.064 -3.494 39.765", "Ti -0.970 -4.324 39.685", "Si -1.108 -6.957 39.566", "Si -4.098 -0.953 39.199", "Si -7.179 -0.207 39.587", "Si -5.674 -7.743 39.512", "Ti -3.425 -0.920 41.841", "Ti -0.281 -1.726 41.656", "B -0.587 -4.256 42.052", "Si -1.454 -8.273 41.579", "Si -4.559 -7.492 41.705", "Si -4.990 -4.986 41.654", "Ti -0.814 -8.172 44.042", "Ti -5.349 -8.944 43.832", "Si -7.274 -1.533 44.080", "Si -0.754 -5.549 43.665", "Si -3.847 -4.807 43.891", "Si -4.289 -2.311 43.893", "Ti -3.194 -8.562 39.719", "Ti -0.030 -9.310 39.576", "Si -1.908 -1.900 39.604", "Si -3.221 -5.913 39.265", "Si -6.170 -5.101 39.384", "Si -6.673 -2.664 39.453", "Ti -2.475 -5.874 41.839", "Ti 0.615 -6.544 41.515", "Si 0.759 -9.200 41.891", "Si -2.357 -3.286 41.596", "Si -5.489 -2.524 41.703", "Si -4.025 -10.019 41.715", "Ti -1.772 -3.187 44.053", "Ti -6.370 -3.947 43.753", "Si -6.327 -6.522 44.034", "Si -1.743 -0.589 43.751", "Si -2.852 -9.812 43.912", "Si -3.323 -7.297 43.889", "Ti -0.111 -5.499 46.204", "Ti -4.661 -6.250 45.981", "Si -4.655 -8.835 46.276", "Si -0.098 -2.914 45.945", "Si -3.116 -2.125 46.112", "Si -1.645 -9.616 46.104", "Ti -7.097 -2.816 48.410", "Ti -3.950 -3.567 48.175", "Si -3.956 -6.152 48.457", "Si -7.091 -0.226 48.142", "Si -0.479 -9.443 48.314", "Si -0.936 -6.931 48.294", "Ti -6.389 -0.128 50.606", "Ti -3.235 -0.880 50.373", "Si -3.258 -3.486 50.658", "Si -4.460 -7.545 50.326", "Si 0.235 -6.759 50.509", "Si -0.223 -4.253 50.504", "Ti -3.744 -7.437 52.744", "Ti -0.621 -8.190 52.558", "Si -2.566 -0.770 52.875", "Si -3.809 -4.865 52.580", "Si -6.752 -4.080 52.731", "Si -7.209 -1.567 52.727", "Ti -3.010 -4.772 55.021", "Ti 0.145 -5.531 54.774", "Si 0.137 -8.117 55.055", "Si -3.002 -2.185 54.740", "Si -6.012 -1.404 54.901", "Si -4.552 -8.899 54.894", "Ti -1.066 -0.495 46.236", "Ti -5.613 -1.252 45.994", "Si -5.622 -3.843 46.239", "Si 0.874 -7.902 45.935", "Si -2.154 -7.125 46.105", "Si -2.614 -4.621 46.093", "Ti -6.134 -7.812 48.411", "Ti -2.980 -8.563 48.180", "Si -4.917 -1.153 48.462", "Si -6.130 -5.225 48.125", "Si -1.445 -4.447 48.305", "Si -1.899 -1.937 48.301", "Ti -5.429 -5.128 50.602", "Ti -2.274 -5.880 50.369", "Si -2.295 -8.487 50.660", "Si -5.423 -2.545 50.327", "Si -0.727 -1.759 50.510", "Si 0.742 -9.253 50.507", "Ti -4.706 -2.436 52.745", "Ti -1.585 -3.191 52.559", "Si -1.604 -5.772 52.872", "Si -2.845 -9.864 52.582", "Si -5.789 -9.082 52.732", "Si -6.246 -6.567 52.725", "Ti -2.047 -9.773 55.021", "Ti -0.817 -0.530 54.774", "Si -0.825 -3.116 55.055", "Si -2.040 -7.186 54.740", "Si -5.050 -6.405 54.901", "Si -5.515 -3.898 54.894"]}, "notes_on_the_results": {"warnings": ["At the interface r²SCAN puts B 0.24 eV lower as an interstitial, so the main values aren't those of its lowest site.", "On some of the other sites r²SCAN's Fermi level reaches a band edge, which limits their shifts."]}, "run_times": ["r²SCAN relaxation in our DFT code, 27 runs (222 to 223 atoms): 234 to 514 s each on 16 vCPUs (AMD EPYC, Intel Xeon).", "search of the dopant's sites with the learned potential PET-MAD (222 atoms): 1,414 s on 16 vCPUs (AMD EPYC).", "r²SCAN single point in our DFT code, 29 runs (2 to 223 atoms): 3 to 855 s each on 16 vCPUs (AMD EPYC, Intel Xeon).", "HSE06 single point in our DFT code, 7 runs (222 to 223 atoms): 533 to 1,112 s each on 60 vCPUs (Intel Xeon).", "HSE06 single point in our DFT code, 7 runs (222 to 223 atoms): 317 to 386 s each on 32 vCPUs (AMD EPYC).", "HSE06 single point in our DFT code (2 atoms): 7 s on 16 vCPUs (AMD EPYC).", "r²SCAN relaxation in our DFT code, 4 runs (444 atoms): 441 to 614 s each on 32 vCPUs (AMD EPYC).", "r²SCAN single point in our DFT code, 4 runs (444 atoms): 325 to 744 s each on 32 vCPUs (AMD EPYC).", "r²SCAN band edges of a bulk crystal in our DFT code, 2 runs (2 atoms): 5 s each on 16 vCPUs (AMD EPYC).", "HSE06 band edges of a bulk crystal in our DFT code (2 atoms): 7 s on 16 vCPUs (AMD EPYC)."]}